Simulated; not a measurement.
{"property": "migration barrier of a dopant or an impurity", "host": "WSe2", "host_structure": "bulk 2H", "guest": "Be", "defect": "interstitial Be", "charge": 2, "unpaired_electrons": 0, "choice_of_charge": "Only this charge was tried. It needn't be the stable one at a given Fermi level.", "definition": "The highest point of the lowest path that was found on which the guest can travel without end in at least one direction, counted from the defect's lowest form (a form is a relaxed local minimum), at a fixed charge and spin. As for diffusion in equilibrium, the path needn't pass through that form, though a guest that starts there has to get out of it first. The guest may take a host atom's site while that atom stays beside it (within 3.3 Å for the lowest form, unless the path has a lower one, and about 4.7 Å on the way, or 0.3 Å more in the larger cell). It leaves out the energy to form the defect, and any trapping at others.", "method": "Plane-wave PAW DFT in our DFT code, on the host's measured lattice (Schutte et al., 1987, doi:10.1016/0022-4596(87)90057-0), with the supercell fixed and all atoms free, but for one far atom in each layer, whose two coordinates along the layer were fixed to keep the layers in register. Forms were relaxed from many starts and joined by climbing-image elastic bands, in r²SCAN at 420 eV, in 72 sites with one mean-value k-point. The search then went on from its low forms and hops in 192 sites with one mean-value k-point. In all it took 64 relaxations and 32 bands in r²SCAN. r²SCAN's barrier is from single points on the deciding structures, at 520 eV with 2×2×2 k-points. HSE06's adds to each of those the change from r²SCAN to HSE06 in the 72-site cell, where both relaxed the forms and the bands. HSE06 had no search of its own. The barrier has no spin polarisation. Single points at 420 eV, with the searches' k-points, then tested the lowest form and the highest saddle against r²SCAN's triplet and, if that lay under 2.5 eV above, against a start with opposite spins. Warnings about magnetism can come from those. A charged cell has a uniform background, and no correction, which would nearly cancel in a barrier. There is no zero-point, thermal, spin–orbit or added dispersion term.", "known_errors": "Against measured barriers of interstitials, r²SCAN missed 13 in covalent semiconductors, mostly silicon, by 0.11 eV on average (at worst 0.75 too low); 5 of H, Li and He in TiO₂, SnO₂ and In₂O₃ by 0.42 eV on average (at worst 1.15 too low); and 10 loosely measured ones, most in nitrides, by 0.43 eV on average (at worst 1.15 too low). HSE06 did about as well. None was of a halogen or in HfO₂, ZrO₂ or Al₂O₃, and a measured barrier can include trapping or be along a harder direction. The search can miss a lower form or path. A second one, with other random starts and twice the effort, moved 3 of 97 barriers by over 0.1 eV. VASP, on the same structures, came within 0.02 eV of 18 r²SCAN barriers of closed-shell defects in hosts with a gap, on average, and 0.11 at worst.", "migration_barrier_eV": {"r2SCAN": 0.79, "HSE06": 0.8}, "r2SCAN_barrier_is_for_travel": "within the (0 0 1) plane", "directions": {"about": "These are r²SCAN's as relaxed, and those by extent count from form A. Directions and planes are in the conventional cell, and stand for their equivalents, which together may span more dimensions than one path does. All but the lowest had a lighter search, and so are upper bounds.", "r2SCAN_barriers_by_extent_of_travel_eV": {"within the (0 0 1) plane": 0.79, "in all three dimensions": 2.74}}, "path": {"about": "Structures and energies here are r²SCAN's as relaxed, before the final single points, and energies count from form A. A letter stands for all of a form's copies by symmetry, and a hop may be taken either way. Up to five of the lowest forms are listed, with those on the path. Other atoms than those named may lie well off their sites.", "forms": {"A": {"r2SCAN_energy_eV": 0.0, "is": "Be between the sites. Nearest to the guest are 4 Se at 2.19 Å and 1 W at 2.62 Å."}, "B": {"r2SCAN_energy_eV": 0.72, "is": "Be between the sites. Nearest to the guest are 6 Se at 2.42 to 2.43 Å."}, "C": {"r2SCAN_energy_eV": 0.99, "is": "Be between the sites. Nearest to the guest are 3 Se at 2.06 to 2.07 Å and 3 W at 2.48 to 2.49 Å."}, "D": {"r2SCAN_energy_eV": 4.48, "is": "Be between the sites. Nearest to the guest are 2 Se at 1.92 Å and 3 W at 2.12 to 2.13 Å."}}, "hops": [{"hop": 1, "between": ["A", "B"], "largest_moves": "Be by 2.0 Å", "r2SCAN_energies_along_it_eV": [0.0, 0.47, 0.79, 0.75, 0.72], "is_the_highest": true}], "a_sequence_of_hops_that_repeats": [1, 1], "at_the_highest_saddle": "Nearest to the guest are 3 Se at 2.15 to 2.19 Å."}, "r2SCAN_as_relaxed_by_sites_in_the_supercell_eV": {"72": 0.8, "192": 0.79, "72, for the larger cell's form and saddle": 0.8}, "structures": {"about": "The cells are the host's measured ones. The atoms are those within 4.5 Å of the guest, in Å from it, as r²SCAN relaxed them. The saddle needn't lie beside the lowest form.", "space_group": "P6_3/mmc (194)", "conventional_cell_ang": [[3.282, 0.0, 0.0], [-1.641, 2.842, 0.0], [0.0, 0.0, 12.96]], "supercell_ang": [[13.128, 0.0, 0.0], [-6.564, 11.369, 0.0], [0.0, 0.0, 25.92]], "lowest_form": ["Be 0.00 0.00 0.00", "Se 0.00 1.98 -0.94", "Se 1.71 -0.99 -0.94", "Se -1.71 -0.99 -0.94", "Se 0.00 0.00 2.19", "W 0.00 0.00 -2.62", "Se 3.30 1.91 -0.96", "Se 0.00 -3.82 -0.96", "Se -3.31 1.91 -0.96", "Se 1.65 2.85 2.16", "Se -1.65 2.86 2.16", "Se 3.30 0.00 2.16", "Se -3.30 0.00 2.16", "Se -1.65 -2.86 2.16", "Se 1.65 -2.86 2.16", "W 3.29 0.02 -2.64", "W 1.66 2.84 -2.64", "W 1.62 -2.86 -2.64", "W -1.67 2.84 -2.64", "W -1.62 -2.86 -2.64", "W -3.29 0.03 -2.64", "W 0.00 1.93 3.82", "W 1.67 -0.97 3.82", "W -1.67 -0.97 3.82"], "highest_saddle": ["Be 0.00 0.00 0.00", "Se 0.00 1.20 -1.79", "Se -1.65 0.21 1.42", "Se 1.66 0.21 1.42", "Se -1.62 -1.62 -1.73", "Se 1.62 -1.63 -1.73", "Se 0.00 -2.60 1.42", "W 0.00 1.21 3.09", "Se 0.00 3.11 1.42", "W -1.67 0.26 -3.42", "W 1.67 0.26 -3.42", "W -1.64 -1.67 3.10", "W 1.64 -1.67 3.10", "Se 3.29 1.22 -1.74", "Se -3.29 1.22 -1.74", "W 0.00 -2.58 -3.41", "Se -3.29 -2.60 1.42", "Se 3.29 -2.60 1.42"]}, "warnings_in_any_run_including_those_set_aside": {"cutoff_below_recommended": "The cutoff of 420 eV is below the recommended 500 eV.", "neb_end_point": "The last end point has a residual force of 0.0548 eV/Å, so the barrier from this end point is underestimated.", "lost_moment": "An atom or the cell lost its initial magnetic moment."}, "run_times": ["a first look at one charge, with several r²SCAN relaxations side by side, in our DFT code (73 atoms): 294 s on 16 vCPUs (AMD EPYC).", "a stretch of the search, which is many r²SCAN relaxations and elastic bands, in our DFT code (73 atoms): 5,876 s on 16 vCPUs (AMD EPYC).", "r²SCAN single point, in our DFT code, 2 runs (73 atoms): 29 to 32 s each on 16 vCPUs (AMD EPYC).", "a stretch of the search, which is many r²SCAN relaxations and elastic bands, in our DFT code (193 atoms): 5,154 s on 32 vCPUs (AMD EPYC).", "r²SCAN single point, at the higher cutoff and on the finer mesh, in our DFT code, 2 runs (193 atoms): 444 to 607 s each on 16 vCPUs (AMD EPYC).", "relaxations in r²SCAN and then in HSE06, in our DFT code (73 atoms): 114 s on 16 vCPUs (AMD EPYC).", "elastic bands in r²SCAN and then in HSE06, with their ends' relaxations, in our DFT code (73 atoms): 579 s on 16 vCPUs (AMD EPYC).", "HSE06 single point, in our DFT code (73 atoms): 138 s on 16 vCPUs (AMD EPYC).", "r²SCAN single points that test a closed shell against spin-polarised states, in our DFT code (193 atoms): 632 s on 32 vCPUs (AMD EPYC).", "r²SCAN and HSE06 single points that test a closed shell against spin-polarised states, in our DFT code, 2 runs (73 atoms): 744 to 745 s each on 16 vCPUs (AMD EPYC)."]}